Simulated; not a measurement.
{"formula": "KNaMnO2", "space_group": "Cccm", "property": "dielectric response", "method": {"name": "r²SCAN+U (U = 1.7 eV on Mn) finite displacements for the vibrations and the Born charges, by forces and Berry phases, and HSE06 perturbation theory for the electronic permittivity, at 0 K, in its magnetic order", "program": "dft", "known_error": "In our tests of this method on magnetic insulators in which HSE06 gave a value, most of them with a U, the electronic permittivity was typically 5% from the measured one (12 crystals, whose mean errors reached 10%), and the static one typically 7% (15, many measured at room temperature, whose mean errors reached 21%)."}, "notes": ["Perturbation theory here doesn't take r²SCAN with spin, so the electronic permittivity is HSE06's, on the same structure.", "The indices and the reflectance, at normal incidence, hold well below the gap and above the vibrations, and the polarisability is by Clausius and Mossotti's relation. A single permittivity is a mean over directions, and the single index and the reflectance follow from the mean electronic permittivity. The principal indices are listed lowest first, and the birefringence is their spread.", "Tensors have x along a and y in the plane of a and b, and a Born tensor is that of the atom at its site's listed position, with a row for each direction of the field. An element's sites are numbered in the structure's order.", "The listed frequencies are harmonic, at Γ and transverse, with each degenerate set given once. Stability away from Γ wasn't calculated.", "The remaining notes are on the crystal's structure and ground state.", "In our tests on oxides of divalent Mn or Ni, the gap in r²SCAN with a U was mostly too narrow, by up to 1.8 eV.", "r²SCAN+U can choose the wrong magnetic order, or give one to a crystal that really has none."], "values": {"static_permittivity": 12.6, "electronic_permittivity": 3.1, "ionic_permittivity": 9.54, "refractive_index": 1.76, "principal_refractive_indices": [1.723, 1.774, 1.78], "birefringence": 0.057, "reflectance_below_the_gap": 0.076, "electronic_polarisability_Å3_per_formula_unit": 7.6, "static_permittivity_tensor": [[9.3, 0, 0], [0, 15.3, 0], [0, 0, 13.4]], "electronic_permittivity_tensor": [[3.17, 0, 0], [0, 2.97, 0], [0, 0, 3.15]], "born_charges_e": [{"site": "K1", "mean": 1.1, "tensor": [[1.08, 0, 0], [0, 1.18, 0], [0, 0, 1.03]]}, {"site": "K2", "mean": 1.19, "tensor": [[1.28, -0.02, 0], [-0.01, 1.04, 0], [0, 0, 1.24]]}, {"site": "Na", "mean": 0.96, "tensor": [[0.91, 0, 0], [0, 1.08, 0.15], [0, 0.07, 0.91]]}, {"site": "Mn", "mean": 1.75, "tensor": [[1.81, 0.19, 0], [0.1, 1.4, 0], [0, 0, 2.04]]}, {"site": "O1", "mean": -1.98, "tensor": [[-1.87, 0, -0.77], [0, -1.39, 0], [-0.67, 0, -2.68]]}, {"site": "O2", "mean": -1.88, "tensor": [[-2.03, 0.07, 0], [0.11, -2.2, 0], [0, 0, -1.4]]}], "infrared_active_frequencies_cm-1": [45, 66, 69, 98, 115, 118, 131, 135, 142, 157, 193, 195, 196, 216, 242, 252, 270, 315, 341, 341, 355, 434, 442, 507, 578], "permittivity_that_each_adds": [2.9, 2.2, 0.21, 0.01, 0.25, 0.31, 0.0, 0.21, 0.29, 0.25, 0.12, 0.14, 0.06, 0.01, 0.21, 0.07, 0.1, 0.33, 0.41, 0.56, 0.27, 0.13, 0.13, 0.35, 0.05], "other_optical_frequencies_cm-1": [79, 84, 103, 107, 132, 141, 144, 166, 174, 181, 192, 209, 222, 222, 225, 230, 254, 257, 262, 275, 280, 291, 301, 318, 346, 346, 361, 379, 436, 449, 505, 606], "highest_polar_longitudinal_frequency_cm-1": 607}, "structure": {"cell": {"a": 9.294, "b": 9.605, "c": 6.939}, "sites": [["K", "4a", 0, 0, 0.25], ["K", "4e", 0.25, 0.25, 0], ["Na", "8g", 0.3512, 0, 0.25], ["Mn", "8l", 0.1076, 0.7323, 0], ["O", "8h", 0, 0.3019, 0.25], ["O", "8l", 0.2216, 0.9152, 0]], "relaxed_in": "r²SCAN+U (U = 1.7 eV on Mn)", "starting_structure": "a calculated one from the Materials Project"}, "ground_state": {"method": "r²SCAN+U", "program": "dft", "energy_above_hull_meV_per_atom": 0, "magnetic_order": "antiferromagnetic"}, "notes_on_the_results": {"notes": ["Of the 9.54 that the ions add to the mean permittivity, 2.90 comes from the vibration at 45 cm⁻¹ (kinetic energy 71% K, 12% Mn and 11% Na) and 2.20 from that at 66 cm⁻¹ (70% K, 12% Na and 12% O). The polar vibrations' mean frequency, weighted by what each adds and taken over inverse squares, is 68 cm⁻¹.", "The lowest optical vibration's kinetic energy is 71% K, 12% Mn and 11% Na, and the highest one's 96% O.", "The structure's symmetry forbids piezoelectricity.", "For comparison, the crystal was relaxed again and calculated wholly in PBEsol, with a U of 3.9 eV on Mn. Its volume there is 0.3% larger. Its gap on the k-mesh is then 1.60 eV. That gives a mean electronic permittivity of 3.55 and a static one of 17.2, with the lowest vibration at 40 cm⁻¹. That relaxation, and any run in PBEsol with phonons or Berry phases, count in this record's times, but not in its values."]}, "run_times": {"this_property": ["r²SCAN+U finite-difference Γ-point phonons with their ground state (20 atoms, 48 k-points, spin-polarised): 4.7 min on 16 vCPUs (AMD EPYC).", "r²SCAN+U single point with Berry-phase polarisation, 20 runs (20 atoms, 5×5×5 k-mesh, spin-polarised): 18 to 56 s each on 16 vCPUs, summing to 10 min.", "HSE06 single point (20 atoms, 3×3×3 k-mesh, spin-polarised): 44 s on 16 vCPUs (AMD EPYC).", "HSE06 DFPT permittivity and Born charges with their ground state (20 atoms, 3×3×3 k-mesh, further k-points of its own for the field's response, spin-polarised): 5.0 min on 32 vCPUs (AMD EPYC).", "PBEsol+U single point, 2 runs (20 atoms, spin-polarised): 18 s (32 k-points) and 45 s (128 k-points) on 4 vCPUs (AMD EPYC).", "PBEsol+U relaxation (20 atoms, 32 k-points, spin-polarised, 5 steps): 15 s on 16 vCPUs (AMD EPYC).", "PBEsol+U single point with band energies, 2 runs (20 atoms, 128 k-points, spin-polarised): 18 s (bands at 17 k-points) and 29 s (bands at 56 k-points) on 16 vCPUs (AMD EPYC).", "PBEsol+U DFPT Γ-point phonons, permittivity and Born charges with their ground state (20 atoms, 48 k-points, further k-points of its own for the field's response, spin-polarised): 1.9 min on 16 vCPUs (AMD EPYC).", "Together these used 7.7 vCPU-hours."]}}